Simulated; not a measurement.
{"formula": "SrCu3Ti4O12", "space_group": "Im-3", "property": "effective masses", "method": {"name": "r²SCAN without spin–orbit coupling or phonons, as the bare bands' conductivity masses, averaged over each edge's carriers at 300 K", "program": "The DFT code and BoltzTraP2 26.3.1", "known_error": "We have no test on magnets, whose masses depend strongly on the functional."}, "notes": ["The distance to the next band is the least at one k-point, among the states within 0.1 eV of the edge.", "The moments are held in their order, which a real crystal may have lost at 300 K. Another order, even of nearly the same energy, can halve or double a heavy mass.", "The remaining notes are on the crystal's structure and ground state.", "r²SCAN can choose the wrong magnetic order, or give one to a crystal that really has none."], "caution": "Some of these results are doubtful; see the notes after them.", "structure": {"cell": {"a": 7.425}, "sites": [["Sr", "2a", 0, 0, 0], ["Cu", "6b", 0, 0.5, 0.5], ["Ti", "8c", 0.25, 0.25, 0.25], ["O", "24g", 0, 0.1798, 0.3053]], "relaxed_in": "r²SCAN", "starting_structure": "a calculated one from the Materials Project"}, "values": {"electron_mass_mₑ": 2.0, "electron_density_of_states_mass_mₑ": 6.6, "effective_density_of_conduction_states_at_300_K_per_cm3": 4.3e+20, "distance_to_the_next_conduction_band_of_its_spin_eV": 0.03, "hole_mass_mₑ": 2.9, "hole_density_of_states_mass_mₑ": 7.4, "effective_density_of_valence_states_at_300_K_per_cm3": 5.1e+20, "distance_to_the_next_valence_band_of_its_spin_eV": 0.0}, "ground_state": {"method": "r²SCAN", "program": "dft", "energy_above_hull_meV_per_atom": 20, "magnetic_order": "antiferromagnetic"}, "notes_on_the_results": {"notes": ["Three bands of one spin meet at the valence top, to within 5 meV.", "The gap of these bands, 1.24 eV, is well under HSE06's, 3.24, but HSE06 can overstate the gaps of such compounds, so either may be the nearer.", "The magnetic cell is twice as large as the crystal's primitive cell. That folds the bands, so the next band can be the same one, brought from another wavevector.", "The remaining notes are on the crystal's structure and ground state.", "Without a U, the gap in r²SCAN of a compound with moments on an open d shell can be several times too narrow."]}, "run_times": {"this_property": ["r²SCAN single point with band energies, 8 runs (40 atoms, 108 k-points, spin-polarised): from 23 s (bands at 16 k-points) to 2.4 min (bands at 252 k-points) on 16 vCPUs (AMD EPYC), summing to 13 min.", "BoltzTraP2, band interpolation and Boltzmann transport (40 atoms, 18 bands, 337 irreducible k-points): 11 s on 4 vCPUs (AMD EPYC).", "Together these used 3.5 vCPU-hours."]}}